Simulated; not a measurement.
{"material": "P-3m1 PtSe₂(0001) on R-3m MgB₉N(0001)", "family": "metals on semiconductors and insulators", "design": {"substrate": "MgB9N", "film": "PtSe2", "fit": 1}, "method": "One abrupt interface between two stoichiometric slabs in vacuum, at 0 K, with the film strained to the substrate. Indices are on the axes of each space group's standard setting. Each crystal was relaxed beforehand in r²SCAN+rVV10 in VASP. The learned potential PET-MAD ranked its faces and endings, and with D3 chose the arrangement, and but for magnetic metals and some other magnets set the film's thinning and inner displacements and each slab's far face, which DFT holds as they are. r²SCAN+rVV10 in our DFT code (PAW, 480 eV, dipole correction) relaxed up to 6 Å on each side of the interface, and the same atoms of each slab alone, for up to three pairs of endings. The values are those of the pair with the highest work of separation less the cost of its two cuts, which is the potential's less what the bare slabs gain in DFT. Band edges are those of the unstrained bulk crystals in HSE06, plus any spin–orbit shift from r²SCAN in VASP, lined up by the atoms' potentials in each slab's middle, and followed to the interface along any field there.", "check_against_measurements": {"summary": "The barriers were compared with published measurements on 249 pairs, whatever face was measured and with a pair's two barriers related by its measured gap, and were 0.45 eV off for electrons and 0.53 for holes (root mean square), with the largest misses on wide gaps. Their differences between two substrates under one metal beat predicting none, though for electrons only narrowly without the gaps of over 5 eV, but those between two metals on one substrate didn't: they were 0.44 eV off against 0.38, though 70% of those measured at 0.2 eV or more had the right sign. The works were compared with those of 62 pairs, mostly from liquid drops on ceramics or glass and then raised by 28% (the median by which the solid metals' calculated surface energies exceed their liquids' measured surface tensions), and were 0.76 J/m² too high on average, most of all on nitrides, SiC and diamond, and their differences were worse than predicting none (1.04 against 0.54 J/m²). The dipole is unchecked. Where two metals' barriers were calculated to differ by 0.65 eV or more, the measured difference was typically a third of that, so a ranking of metals is the calculation's, and may not hold in real contacts. The 25 electron barriers that were calculated at 0.6 eV or less, with 1.5 eV or more for holes, were 0.5 eV too low on average. About a fifth of the library was added after this comparison: most of its magnets, ordered alloys and semimetals, every crystal of over 24 atoms, and those with Pr, Nd or a noble gas. Eleven electron barriers with those metals, seven of them Cr's, were then 0.77 eV off, or 0.43 without Cr on BN, which was 2.2 eV too low. Three more were stopped unfinished.", "properties": {"electron barrier": {"bar": "missed, with an error in a change of substrate of 0.63 eV, against a bar of 0.40 and 1.31 for predicting no change", "least_change_taken_as_resolved": "0.65 eV"}, "hole barrier": {"bar": "missed, with an error in a change of substrate of 0.80 eV, against a bar of 0.40 and 1.71 for predicting no change", "least_change_taken_as_resolved": "0.8 eV"}}, "failed": {"a barrier's change between two metals on one substrate": "an error of 0.44 eV, against a bar of 0.40 and 0.38 for predicting no change", "work of separation": "an error in a change of 1.04 J/m², against a bar of 0.45 and 0.54 for predicting no change"}}, "known_limit": "Against measurements of liquid metals on crystals with a gap, this method's works of separation did worse than predicting no change. They are those of ideal, clean faces, and can be many times the measured ones, above all on diamond, SiC and nitrides. Our DFT code often warns that a k-mesh, which is shifted off Γ, lacks the crystal's symmetry. For 107 bulk crystals with that warning, the HSE06 gaps were within 0.1 eV of VASP's. Its effect on the slabs is untested.", "warnings": ["Nothing tests how far the two crystals would react in time, or whether this interface could be grown. Other faces, endings or oxygen contents can give very different values."], "caution": "Some of these results are doubtful; see the notes after them.", "substrate": {"formula": "MgB9N", "space_group": "R-3m", "lattice_lengths_A": [5.476, 5.476, 19.963], "face": "(0001)", "cells_in_the_ending": 1, "outer_planes_before_relaxing": "MgB₃, B₃ at 1.4 Å, N at 2.1 Å, B₃ at 2.4 Å", "on_the_relaxed_bare_face": "each element's outermost atom lies at a depth of 0.0 Å for B, 0.1 Å for Mg and 2.2 Å for N", "hse06_gap_eV": 2.35, "r2scan_rvv10_gap_without_spin_orbit_coupling_eV": 1.86, "spin_orbit_coupling_included": false, "bare_ionisation_energy_eV": 5.35, "bare_electron_affinity_eV": 3.0}, "film": {"formula": "PtSe2", "space_group": "P-3m1", "lattice_lengths_A": [3.73, 3.73, 5.346], "face": "(0001)", "cells_in_the_ending": 1, "outer_planes_before_relaxing": "Se, Pt at 1.3 Å, Se at 2.6 Å", "on_the_relaxed_bare_face": "each element's outermost atom lies at a depth of 0.0 Å for Se and 1.4 Å for Pt", "note": "The lattice lengths are the unstrained crystal's, and the bare levels the strained film's.", "bare_work_function_eV": 4.98}, "fit": "7 cells of PtSe₂(0001) on 3 of MgB₉N(0001), with [1-540] along [10-10], in 77.9 Å² and 261 atoms; the film is strained by −3.9% and −3.9% in the plane and +6.3% along its normal", "values": {"electron_barrier_eV": 1.27, "hole_barrier_eV": 1.08, "work_of_separation_J_per_m2": 0.76, "shortest_distance_across_A": 2.06, "interface_dipole_eV": 0.71}, "standard_errors": {"electron_barrier_eV": 0.32, "hole_barrier_eV": 0.32, "interface_dipole_eV": 0.32}, "definitions": {"electron_barrier_eV": "The substrate's conduction edge less the Fermi level.", "hole_barrier_eV": "The Fermi level less the substrate's valence edge.", "work_of_separation_J_per_m2": "The energy to part the interface into two relaxed slabs, with the film still strained.", "shortest_distance_across_A": "The shortest distance between an atom of the substrate and one of the film.", "interface_dipole_eV": "How far joining raises the film's levels against the substrate's, from where a common vacuum level puts them.", "standard_errors": "Rough allowances for tied endings, a field in a slab, charge in r²SCAN's bands or a semimetal's gap on the k-mesh. They aren't statistical, and leave out the method's own error."}, "search": ["the learned potential PET-MAD, with D3's dispersion, relaxed 32 placings, and has a work of separation of 1.10 J/m² for this one", "MgB₉N ends, before relaxing and in one cell of its face, in MgB₃, B₃ at 1.4 Å, N at 2.1 Å, B₃ at 2.4 Å", "PtSe₂ ends, before relaxing and in one cell of its face, in Se, Pt at 1.3 Å, Se at 2.6 Å"], "other_endings": [], "bonding": "shortest distance across 2.06 Å (Se–B, the film's atom first); contacts within 1.17 times their covalent radii and 0.7 Å of both atoms' shortest: Se–B 7.7 per nm² at 2.06–2.09 Å, Se–Mg 3.9 per nm² at 2.57 Å", "structure": {"cell_A": [[0.0, 9.484, 0.0], [-8.214, -4.742, 0.0], [0.0, 0.0, 48.0]], "symbols": "Mg B B B B B B N B B B B B B N B B B B B B Mg Mg B B B B B B N B B B B B B N B B B B B B Mg Mg B B B B B B N B B B B B B N B B B B B B Mg Mg B B B B B B N B B B B B B N B B B B B B Mg Mg B B B B B B N B B B B B B N B B B B B B Mg Mg B B B B B B N B B B B B B N B B B B B B Mg Mg B B B B B B N B B B B B B N B B B B B B Mg Mg B B B B B B N B B B B B B N B B B B B B Mg Mg B B B B B B N B B B B B B N B B B B B B Mg Se Pt Se Se Pt Se Se Pt Se Se Pt Se Se Pt Se Se Pt Se Se Pt Se Se Pt Se Se Pt Se Se Pt Se Se Pt Se Se Pt Se Se Pt Se Se Pt Se Se Pt Se Se Pt Se Se Pt Se Se Pt Se Se Pt Se Se Pt Se Se Pt Se", "substrate_atoms": 198, "positions_from_the_learned_potential_A": [[-2.76, 4.75, 6.72], [-1.93, 2.05, 6.82], [-3.54, 2.05, 6.83], [-2.74, 0.66, 6.83], [-6.35, 2.66, 7.97], [-4.61, 2.66, 7.97], [-5.48, 4.17, 7.97], [-2.74, 4.74, 8.79], [-4.03, 4.0, 9.06], [-6.92, 4.0, 9.06], [-5.47, 1.49, 9.06], [-1.45, 2.32, 9.67], [-4.02, 2.32, 9.67], [-2.74, 0.1, 9.67], [-2.74, 1.58, 10.02], [-4.59, 3.67, 10.72], [-6.36, 3.67, 10.72], [-5.47, 2.14, 10.72], [-3.61, 4.24, 11.97], [-7.34, 4.24, 11.97], [-5.48, 1.01, 11.97], [-2.74, 1.58, 12.11], [-5.48, 3.16, 13.27], [-4.6, 0.5, 13.41], [-0.87, 0.5, 13.41], [-2.74, 3.74, 13.41], [-3.62, 1.07, 14.67], [-1.85, 1.07, 14.67], [-2.74, 2.6, 14.67], [-5.48, 3.16, 15.36], [-6.76, 2.42, 15.7], [-4.19, 2.42, 15.7], [-5.48, 4.64, 15.7], [-4.19, 0.74, 16.34], [-1.28, 0.74, 16.34], [-2.74, 3.26, 16.34], [-5.48, 0.0, 16.68], [-1.85, 2.09, 17.37], [-3.62, 2.09, 17.37], [-2.74, 0.56, 17.37], [-6.35, 2.66, 18.62], [-4.6, 2.66, 18.62], [-5.48, 4.17, 18.62], [-5.48, 0.0, 18.76], [-2.74, 1.58, 19.93], [-4.6, 3.66, 20.07], [-6.35, 3.66, 20.07], [-5.48, 2.16, 20.07], [-3.62, 4.23, 21.33], [-7.33, 4.23, 21.29], [-5.48, 1.02, 21.34], [-2.75, 1.58, 22.02], [-4.02, 0.84, 22.4], [-1.46, 0.84, 22.32], [-2.74, 3.07, 22.38], [-4.18, 3.91, 23.01], [-6.75, 3.91, 22.94], [-5.48, 1.69, 22.99], [-5.48, 3.17, 23.28], [-4.58, 0.52, 24.13], [-0.88, 0.49, 23.97], [-2.75, 3.7, 24.08], [-3.55, 1.05, 25.45], [-1.96, 1.08, 25.01], [-2.66, 2.56, 25.34], [-5.38, 2.67, 25.28], [-5.5, 0.01, 6.72], [-4.67, -2.69, 6.82], [-6.28, -2.69, 6.83], [-5.47, 5.4, 6.83], [-0.87, 2.66, 7.97], [-7.34, -2.08, 7.97], [-8.21, -0.57, 7.97], [-5.48, -0.0, 8.79], [-6.76, -0.74, 9.06], [-1.45, 4.0, 9.06], [-8.21, -3.25, 9.06], [-4.19, 7.06, 9.67], [-6.76, -2.42, 9.67], [-5.48, 4.84, 9.67], [-5.47, 6.32, 10.02], [-7.33, -1.07, 10.72], [-0.88, 3.67, 10.72], [-8.21, -2.6, 10.72], [-6.35, -0.5, 11.97], [-1.87, 4.24, 11.97], [-8.21, -3.74, 11.97], [-5.48, 6.32, 12.11], [-0.0, 3.16, 13.27], [-7.34, 5.25, 13.41], [-3.61, 5.25, 13.41], [-5.48, -1.01, 13.41], [-6.36, 5.81, 14.67], [-4.59, 5.81, 14.67], [-5.48, -2.14, 14.67], [-0.0, 3.16, 15.36], [-1.28, 2.42, 15.7], [-6.93, -2.32, 15.7], [-0.0, 4.64, 15.7], [-6.93, 5.48, 16.34], [-4.02, 5.48, 16.34], [-5.48, -1.48, 16.34], [-8.21, -4.74, 16.68], [-4.59, 6.83, 17.37], [-6.36, -2.65, 17.37], [-5.48, 5.3, 17.37], [-0.87, 2.66, 18.62], [-7.34, -2.08, 18.62], [-8.21, -0.57, 18.62], [-8.21, 4.74, 18.76], [-5.48, -3.16, 19.93], [-7.34, -1.08, 20.07], [-0.87, 3.66, 20.07], [-0.0, 2.16, 20.07], [-6.36, -0.51, 21.34], [-1.86, 4.23, 21.33], [-0.0, 1.02, 21.29], [-5.47, -3.15, 22.02], [-6.76, -3.9, 22.32], [-4.18, 5.58, 22.38], [-5.47, -1.68, 22.4], [-6.94, -0.84, 22.99], [-1.29, 3.91, 23.01], [-0.01, 1.68, 22.95], [-0.01, 3.15, 23.28], [-7.35, -4.23, 23.97], [-3.63, 5.27, 24.08], [-5.48, -1.03, 24.13], [-6.3, -3.59, 25.01], [-4.67, 5.77, 25.34], [-5.53, -2.19, 25.45], [-7.84, -1.26, 25.28], [-0.03, 0.01, 6.72], [-7.41, 2.05, 6.82], [-0.8, 6.79, 6.83], [-8.21, 0.66, 6.83], [-3.61, 7.4, 7.97], [-1.87, 7.4, 7.97], [-2.74, -0.57, 7.97], [-8.21, 4.74, 8.79], [-1.29, 8.74, 9.06], [-4.19, -0.74, 9.06], [-2.74, 6.23, 9.06], [-6.93, 2.32, 9.67], [-1.28, 7.06, 9.67], [-8.21, 0.1, 9.67], [-8.21, 1.58, 10.02], [-1.85, 8.41, 10.72], [-3.62, -1.07, 10.72], [-2.74, 6.89, 10.72], [-0.87, 8.98, 11.97], [-4.6, -0.5, 11.97], [-2.74, 5.75, 11.97], [-8.21, 1.58, 12.11], [-2.74, 7.9, 13.27], [-1.87, 5.25, 13.41], [-6.35, 0.5, 13.41], [-8.21, 3.74, 13.41], [-0.89, 5.81, 14.67], [-7.33, 1.07, 14.67], [-0.0, 7.35, 14.67], [-2.74, 7.9, 15.36], [-4.02, 7.16, 15.7], [-1.45, 7.16, 15.7], [-2.74, -0.1, 15.7], [-1.45, 5.48, 16.34], [-6.76, 0.74, 16.34], [-8.21, 3.26, 16.34], [-2.74, 4.74, 16.68], [-7.33, 2.09, 17.37], [-0.89, 6.83, 17.37], [-8.21, 0.56, 17.37], [-3.61, 7.4, 18.62], [-1.87, 7.4, 18.62], [-2.74, -0.57, 18.62], [-2.74, 4.74, 18.76], [-0.0, 6.32, 19.93], [-1.87, 8.41, 20.07], [-3.61, -1.08, 20.07], [-2.74, 6.9, 20.07], [-0.88, 8.97, 21.29], [-4.59, -0.51, 21.34], [-2.74, 5.76, 21.33], [-0.0, 6.31, 22.02], [-1.29, 5.58, 22.38], [-6.94, 0.84, 22.4], [-8.21, 3.06, 22.32], [-1.45, 8.64, 22.95], [-4.01, -0.85, 22.99], [-2.74, 6.41, 23.01], [-2.73, 7.9, 23.29], [-1.83, 5.25, 24.08], [-6.37, 0.52, 24.13], [-8.2, 3.74, 23.97], [-0.88, 5.9, 25.34], [-7.35, 1.14, 25.45], [-8.17, 2.5, 25.0], [-3.21, -1.42, 25.28], [-5.47, 0.01, 41.28], [-5.08, 2.05, 39.88], [-3.52, 0.69, 38.5], [-5.48, 0.01, 35.66], [-5.08, 2.04, 34.26], [-3.52, 0.69, 32.87], [-5.48, 0.0, 30.63], [-5.08, 2.02, 28.85], [-3.62, 0.64, 27.48], [-7.82, -2.7, 41.28], [-7.43, -0.66, 39.88], [-5.86, -2.02, 38.5], [-7.82, -2.7, 35.66], [-7.43, -0.67, 34.26], [-5.87, -2.02, 32.87], [-7.86, -2.74, 30.06], [-7.43, -0.66, 28.84], [-5.85, -1.92, 27.48], [-4.3, 6.11, 41.28], [-3.9, -1.34, 39.88], [-2.34, 6.79, 38.5], [-4.3, 6.11, 35.66], [-3.91, -1.34, 34.26], [-2.35, 6.79, 32.87], [-4.26, 6.03, 30.03], [-3.93, -1.35, 28.85], [-1.96, 6.58, 26.96], [-1.95, -0.66, 41.28], [-1.56, 1.37, 39.88], [-8.21, -4.73, 38.5], [-1.96, -0.67, 35.66], [-1.56, 1.37, 34.26], [-8.21, -4.73, 32.87], [-1.9, -0.69, 30.07], [-1.57, 1.33, 28.64], [-0.0, 0.0, 27.2], [-6.64, 3.4, 41.28], [-6.25, 5.43, 39.88], [-4.69, 4.08, 38.5], [-6.65, 3.4, 35.66], [-6.26, 5.43, 34.26], [-4.69, 4.08, 32.87], [-6.66, 3.44, 30.07], [-6.28, 5.43, 28.64], [-4.72, 4.5, 26.95], [-3.12, 2.72, 41.28], [-2.73, 4.76, 39.88], [-1.17, 3.4, 38.5], [-3.13, 2.72, 35.66], [-2.74, 4.75, 34.26], [-1.17, 3.4, 32.87], [-3.1, 2.78, 30.03], [-2.74, 4.74, 28.5], [-1.54, 3.15, 26.95], [-0.78, 5.43, 41.28], [-0.38, 7.47, 39.88], [-7.04, 1.37, 38.5], [-0.78, 5.43, 35.66], [-0.39, 7.46, 34.26], [-7.04, 1.37, 32.87], [-0.86, 5.41, 30.03], [-0.37, 7.47, 28.64], [-6.96, 1.3, 27.48]], "relaxed_positions_A": [[-2.76, 4.75, 6.72], [-1.93, 2.05, 6.82], [-3.54, 2.05, 6.83], [-2.74, 0.66, 6.83], [-6.35, 2.66, 7.97], [-4.61, 2.66, 7.97], [-5.48, 4.17, 7.97], [-2.74, 4.74, 8.79], [-4.03, 4.0, 9.06], [-6.92, 4.0, 9.06], [-5.47, 1.49, 9.06], [-1.45, 2.32, 9.67], [-4.02, 2.32, 9.67], [-2.74, 0.1, 9.67], [-2.74, 1.58, 10.02], [-4.59, 3.67, 10.72], [-6.36, 3.67, 10.72], [-5.47, 2.14, 10.72], [-3.61, 4.24, 11.97], [-7.34, 4.24, 11.97], [-5.48, 1.01, 11.97], [-2.74, 1.58, 12.11], [-5.48, 3.16, 13.27], [-4.6, 0.5, 13.41], [-0.87, 0.5, 13.41], [-2.74, 3.74, 13.41], [-3.62, 1.07, 14.67], [-1.85, 1.07, 14.67], [-2.74, 2.6, 14.67], [-5.48, 3.16, 15.36], [-6.76, 2.42, 15.7], [-4.19, 2.42, 15.7], [-5.48, 4.64, 15.7], [-4.19, 0.74, 16.34], [-1.28, 0.74, 16.34], [-2.74, 3.26, 16.34], [-5.48, 0.0, 16.68], [-1.85, 2.09, 17.37], [-3.62, 2.09, 17.37], [-2.74, 0.56, 17.37], [-6.35, 2.66, 18.62], [-4.6, 2.66, 18.62], [-5.48, 4.17, 18.62], [-5.48, 0.0, 18.76], [-2.74, 1.58, 19.93], [-4.6, 3.66, 20.07], [-6.35, 3.66, 20.07], [-5.48, 2.16, 20.07], [-3.62, 4.23, 21.32], [-7.33, 4.23, 21.3], [-5.47, 1.02, 21.33], [-2.74, 1.58, 22.01], [-4.02, 0.84, 22.37], [-1.46, 0.84, 22.32], [-2.74, 3.07, 22.36], [-4.19, 3.91, 23.0], [-6.75, 3.9, 22.96], [-5.47, 1.68, 22.98], [-5.48, 3.16, 23.28], [-4.58, 0.51, 24.09], [-0.88, 0.5, 23.99], [-2.75, 3.7, 24.06], [-3.59, 1.07, 25.45], [-1.98, 1.07, 25.03], [-2.72, 2.57, 25.36], [-5.41, 2.68, 25.27], [-5.5, 0.01, 6.72], [-4.67, -2.69, 6.82], [-6.28, -2.69, 6.83], [-5.47, 5.4, 6.83], [-0.87, 2.66, 7.97], [-7.34, -2.08, 7.97], [-8.21, -0.57, 7.97], [-5.48, -0.0, 8.79], [-6.76, -0.74, 9.06], [-1.45, 4.0, 9.06], [-8.21, -3.25, 9.06], [-4.19, 7.06, 9.67], [-6.76, -2.42, 9.67], [-5.48, 4.84, 9.67], [-5.47, 6.32, 10.02], [-7.33, -1.07, 10.72], [-0.88, 3.67, 10.72], [-8.21, -2.6, 10.72], [-6.35, -0.5, 11.97], [-1.87, 4.24, 11.97], [-8.21, -3.74, 11.97], [-5.48, 6.32, 12.11], [0.0, 3.16, 13.27], [-7.34, 5.25, 13.41], [-3.61, 5.25, 13.41], [-5.48, -1.01, 13.41], [-6.36, 5.81, 14.67], [-4.59, 5.81, 14.67], [-5.48, -2.14, 14.67], [0.0, 3.16, 15.36], [-1.28, 2.42, 15.7], [-6.93, -2.32, 15.7], [0.0, 4.64, 15.7], [-6.93, 5.48, 16.34], [-4.02, 5.48, 16.34], [-5.48, -1.48, 16.34], [-8.21, -4.74, 16.68], [-4.59, 6.83, 17.37], [-6.36, -2.65, 17.37], [-5.48, 5.3, 17.37], [-0.87, 2.66, 18.62], [-7.34, -2.08, 18.62], [-8.21, -0.57, 18.62], [-8.21, 4.74, 18.76], [-5.48, -3.16, 19.93], [-7.34, -1.08, 20.07], [-0.87, 3.66, 20.07], [0.0, 2.16, 20.07], [-6.36, -0.51, 21.33], [-1.86, 4.23, 21.32], [0.0, 1.02, 21.3], [-5.47, -3.16, 22.01], [-6.76, -3.9, 22.32], [-4.19, 5.58, 22.36], [-5.48, -1.68, 22.37], [-6.93, -0.84, 22.98], [-1.29, 3.9, 23.0], [-0.0, 1.68, 22.96], [0.0, 3.16, 23.28], [-7.34, -4.23, 23.99], [-3.63, 5.27, 24.06], [-5.48, -1.03, 24.09], [-6.29, -3.56, 25.03], [-4.63, 5.81, 25.36], [-5.5, -2.17, 25.45], [-7.83, -1.29, 25.28], [-0.03, 0.01, 6.72], [-7.41, 2.05, 6.82], [-0.8, 6.79, 6.83], [-8.21, 0.66, 6.83], [-3.61, 7.4, 7.97], [-1.87, 7.4, 7.97], [-2.74, -0.57, 7.97], [-8.21, 4.74, 8.79], [-1.29, 8.74, 9.06], [-4.19, -0.74, 9.06], [-2.74, 6.23, 9.06], [-6.93, 2.32, 9.67], [-1.28, 7.06, 9.67], [-8.21, 0.1, 9.67], [-8.21, 1.58, 10.02], [-1.85, 8.41, 10.72], [-3.62, -1.07, 10.72], [-2.74, 6.89, 10.72], [-0.87, 8.98, 11.97], [-4.6, -0.5, 11.97], [-2.74, 5.75, 11.97], [-8.21, 1.58, 12.11], [-2.74, 7.9, 13.27], [-1.87, 5.25, 13.41], [-6.35, 0.5, 13.41], [-8.21, 3.74, 13.41], [-0.89, 5.81, 14.67], [-7.33, 1.07, 14.67], [0.0, 7.35, 14.67], [-2.74, 7.9, 15.36], [-4.02, 7.16, 15.7], [-1.45, 7.16, 15.7], [-2.74, -0.1, 15.7], [-1.45, 5.48, 16.34], [-6.76, 0.74, 16.34], [-8.21, 3.26, 16.34], [-2.74, 4.74, 16.68], [-7.33, 2.09, 17.37], [-0.89, 6.83, 17.37], [-8.21, 0.56, 17.37], [-3.61, 7.4, 18.62], [-1.87, 7.4, 18.62], [-2.74, -0.57, 18.62], [-2.74, 4.74, 18.76], [0.0, 6.32, 19.93], [-1.87, 8.41, 20.07], [-3.61, -1.08, 20.07], [-2.74, 6.9, 20.07], [-0.89, 8.97, 21.3], [-4.59, -0.51, 21.33], [-2.74, 5.76, 21.32], [0.0, 6.32, 22.01], [-1.29, 5.58, 22.36], [-6.93, 0.84, 22.37], [-8.21, 3.06, 22.32], [-1.46, 8.64, 22.96], [-4.02, -0.84, 22.98], [-2.73, 6.42, 23.0], [-2.73, 7.91, 23.28], [-1.84, 5.25, 24.06], [-6.37, 0.52, 24.09], [-8.21, 3.73, 23.99], [-0.87, 5.85, 25.36], [-7.34, 1.1, 25.45], [-8.15, 2.49, 25.03], [-3.18, -1.39, 25.28], [-5.47, 0.02, 41.38], [-5.08, 2.06, 39.98], [-3.52, 0.7, 38.6], [-5.48, 0.02, 35.76], [-5.09, 2.06, 34.36], [-3.52, 0.7, 32.97], [-5.49, 0.02, 30.58], [-5.09, 2.0, 28.9], [-3.66, 0.64, 27.5], [-7.82, -2.69, 41.38], [-7.43, -0.65, 39.98], [-5.87, -2.01, 38.6], [-7.83, -2.69, 35.76], [-7.44, -0.65, 34.36], [-5.87, -2.01, 32.97], [-7.88, -2.75, 30.08], [-7.41, -0.67, 28.89], [-5.83, -1.9, 27.49], [-4.3, 6.12, 41.38], [-3.91, -1.33, 39.98], [-2.35, 6.8, 38.6], [-4.31, 6.12, 35.76], [-3.92, -1.33, 34.36], [-2.35, 6.8, 32.97], [-4.25, 6.04, 30.04], [-3.94, -1.34, 28.9], [-1.96, 6.57, 26.95], [-1.95, -0.65, 41.38], [-1.56, 1.38, 39.98], [-8.21, -4.72, 38.6], [-1.96, -0.65, 35.76], [-1.57, 1.38, 34.36], [-8.22, -4.72, 32.97], [-1.89, -0.71, 30.08], [-1.59, 1.32, 28.66], [-0.0, 0.0, 27.26], [-6.65, 3.41, 41.38], [-6.26, 5.44, 39.98], [-4.69, 4.09, 38.6], [-6.65, 3.41, 35.76], [-6.26, 5.44, 34.36], [-4.7, 4.09, 32.97], [-6.66, 3.46, 30.08], [-6.27, 5.46, 28.66], [-4.72, 4.5, 26.95], [-3.13, 2.73, 41.38], [-2.74, 4.77, 39.98], [-1.17, 3.41, 38.6], [-3.13, 2.73, 35.76], [-2.74, 4.77, 34.36], [-1.18, 3.41, 32.97], [-3.11, 2.77, 30.04], [-2.74, 4.74, 28.53], [-1.54, 3.15, 26.95], [-0.78, 5.44, 41.38], [-0.39, 7.48, 39.98], [-7.04, 1.38, 38.6], [-0.79, 5.44, 35.76], [-0.4, 7.48, 34.36], [-7.04, 1.38, 32.97], [-0.86, 5.41, 30.04], [-0.35, 7.44, 28.66], [-6.95, 1.25, 27.49]], "largest_force_eV_per_A": 0.022}, "notes_on_the_results": {"warnings": ["The slab of MgB₉N carries a field, by which its levels are put 0.23 eV lower at the interface than in its middle. The values are less sure for that.", "Alone, the slab of MgB₉N has states deep in its gap, as a face that isn't fully reconstructed does. Its bare levels, the dipole and the work may therefore be far from a real surface's, and so may the line-up where the crystals hardly bond.", "PtSe₂ has few states at its Fermi level, which its faces, strain or doping can therefore move, and it's calculated without spin–orbit coupling. On this k-mesh its slab shows a gap of 0.63 eV, within which that level is unsure, and the standard errors allow half of it.", "The calculated cell of PtSe₂ differs in shape from its measured one by over 5%, so the fit and the strains may not be the real crystal's."]}, "run_times": ["structure search with the learned potential PET-MAD and D3 (261 atoms): 683 s on 16 vCPUs (AMD EPYC).", "r²SCAN+rVV10 potentials and edges of a bulk crystal in our DFT code (22 atoms): 4 s on 16 vCPUs (AMD EPYC).", "HSE06 band edges of a bulk crystal in our DFT code (22 atoms): 10 s on 16 vCPUs (Intel Xeon).", "r²SCAN+rVV10 relaxation of a slab in our DFT code, 4 runs (63 to 261 atoms): 71 to 967 s each on 16 vCPUs (Intel Xeon).", "r²SCAN+rVV10 single point of a slab in our DFT code (261 atoms): 993 s on 60 vCPUs (Intel Xeon).", "r²SCAN+rVV10 single point of a slab in our DFT code, 2 runs (63 to 198 atoms): 292 to 332 s each on 16 vCPUs (Intel Xeon)."]}